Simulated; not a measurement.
{"formula": "Y2Al", "space_group": "Pnma", "property": "surface energy and work function", "of": {"face": "(1 0 0)", "terminations": ["half a plane of Y, with Y at 0.38 Å beneath it as cut", "half a plane of Y, with Y at 1.05 Å and Al at 1.20 Å beneath it as cut"]}, "method": {"name": "r²SCAN on a slab", "program": "dft", "known_error": "In our r²SCAN tests, work functions were 0.2 eV too low on average and up to 0.7 (37 faces of 16 crystals), and five elements' mean surface energies within 21% of measurement; compounds' are untested."}, "notes": ["The surface stress is rough: in our test on one face of a metal, it went from 0.8 to 1.9 N/m with the mesh and the thickness.", "The cut leaves half of one plane on each side, and a face that ends in a whole plane can have very different values.", "The cut breaks 20.6 Y–Y (3.41 to 3.81 Å) and 17.5 Y–Al (3.15 to 3.56 Å) bonds per nm², for the two new faces together.", "The slab's two sides differ, so its energy and stress are their means, and any pair of numbers is in the order of the terminations.", "The slab is bare and stoichiometric. A learned potential (PET-OMat) chose its cut and starting positions, from which r²SCAN relaxed it, with its middle held. A reconstruction may have been missed, and no other thickness was tried."], "values": {"mean_surface_energy_J_per_m2": 1.24, "work_function_eV": [2.66, 2.94], "mean_tensile_surface_stress_averaged_over_directions_N_per_m": 1.0, "outer_atoms_move_out_from_slab_middle_A": [{"Y": 0.01}, {"Y": -0.15}]}, "structure": {"cell": {"a": 6.617, "b": 5.105, "c": 9.503}, "sites": [["Y", "4c", 0.0285, 0.25, 0.2068], ["Y", "4c", 0.1867, 0.25, 0.5721], ["Al", "4c", 0.2102, 0.25, 0.8946]], "relaxed_in": "r²SCAN", "starting_structure": "a calculated one from the Materials Project", "slab": {"atoms": 48, "thickness_A": 13.2, "surface_cell": {"a": 9.5, "b": 10.21, "gamma": 90.0}}}, "ground_state": {"method": "r²SCAN", "program": "dft", "energy_above_hull_meV_per_atom": 0, "magnetic_order": "none"}, "notes_on_the_results": {"notes": ["Another cut of this face gives 1.2 J/m², as the mean of its two sides.", "Another cut of this face gives 1.26 J/m²."]}, "run_times": {"this_property": ["The learned potential PET-OMat, first guess at the structure, which DFT may not use (12 atoms): 10 s on 4 vCPUs (AMD EPYC).", "The learned potential PET-OMat, screening and relaxations of candidate slabs, 3 runs (at most 112 atoms): from 41 s (1 face) to 4.7 min (14 faces) on 16 vCPUs, summing to 6.2 min.", "r²SCAN relaxation in a fixed cell (24 atoms, 32 k-points, cell with vacuum, 6 steps): 85 s on 4 vCPUs (AMD EPYC 9R45).", "r²SCAN relaxation in a fixed cell, 6 runs (cell with vacuum): from 18 s (24 atoms, 48 k-points, 5 steps) to 2.3 min (48 atoms, 16 k-points, 6 steps) on 16 vCPUs, summing to 5.5 min.", "r²SCAN single point, 2 runs: 27 s (12 atoms, 660 k-points) and 54 s (24 atoms, 55 k-points, cell with vacuum) on 4 vCPUs (AMD EPYC 9R45).", "r²SCAN single point, 9 runs: from 8 s (12 atoms, 693 k-points) to 65 s (48 atoms, 36 k-points, cell with vacuum) on 16 vCPUs (AMD EPYC), summing to 3.4 min.", "Together these used 4.2 vCPU-hours.", "These runs were for 7 cuts of its faces together."]}}